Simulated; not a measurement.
{"formula": "GeS2", "space_group": "I-42d", "property": "Bader charges", "method": {"name": "r²SCAN, with Bader's analysis of the density", "program": "our DFT code", "known_error": "In our tests on over 100 crystals, our DFT code's and VASP's mean charges of an element differed by 0.01 e in the median, and by about 0.3 e at most, in perchlorates, where our DFT code's match a calculation with all the electrons."}, "notes": ["A Bader charge is not an oxidation state: in a salt it's usually smaller, and in an alloy it also counts how the atoms share the space.", "Our own script averages the atoms' charges, and gives any maximum of the density on a bond between two like atoms of a non-metal or metalloid to those atoms.", "The remaining notes are on the crystal's structure and ground state.", "The measured crystal that matches it was made under high pressure, and may be only metastable at normal pressure.", "A real form can lie above another if it is made at high pressure or temperature. DFT can also misrank two forms, as r²SCAN puts rutile above anatase, and hcp Co above bcc.", "The gap in r²SCAN is typically 20 to 30% too narrow, by our tests."], "caution": "The crystal's structure or ground state is in some doubt; see the notes after the results.", "values": {"mean_charges_e": {"Ge": 1.42, "S": -0.71}, "mean_basin_volumes_Å3": {"Ge": 13.0, "S": 29.8}}, "structure": {"cell": {"a": 5.676, "c": 9.021}, "sites": [["Ge", "4a", 0, 0, 0], ["S", "8d", 0.2282, 0.25, 0.125]], "relaxed_in": "r²SCAN", "starting_structure": "a measured one from the Crystallography Open Database"}, "ground_state": {"method": "r²SCAN", "program": "our DFT code", "energy_above_hull_meV_per_atom": 7, "magnetic_order": "none"}, "notes_on_the_results": {"notes": ["The remaining notes are on the crystal's structure and ground state.", "Its volume ends 6% larger than in the measured structure from which it began, which is beyond the usual error.", "The crystal lies 7 meV per atom above another structure of this formula, a measured one (COD 2106673) in space group P2_1/c, whose strongest bonds, judged by their lengths, form layers."]}, "run_times": {"this_property": ["Our DFT code, r²SCAN single point with Bader charges (6 atoms, 245 k-points): 4 s on 4 vCPUs (AMD EPYC)."]}}